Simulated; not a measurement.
{"material": "amorphous SiO₂/largely crystalline HfO₂ with an oxide layer of 75% Ti and 25% Tb", "family": "dipole layers between amorphous silica and largely crystalline hafnia", "design": {"dopant": "Tb", "codopant": "Ti", "share": 75}, "added_cations_1e14_per_cm2": {"Tb": 1.81, "Ti": 5.44}, "method": "Learned potentials made this structure. NEP89 quenched the two films, and PET-MAD relaxed them, and then, with every mass set to 25 u, melted the middle of the stack at 5000 K, held it at 3200 K for 4.5 ps, cooled it to 1400 K in 9 ps and then to 100 K, and relaxed it. r²SCAN in our DFT code at 500 eV (PAW, Γ point, dipole correction) then relaxed it for up to 12 steps, towards 0.12 eV/Å. Atoms tagged 0 stayed where the potentials put them, and those tagged 2 moved as one body. The undoped stacks' and crystalline oxides' values were calculated beforehand in our DFT code, with the same PAW files. A threshold shift is the vacuum step of a blank, which is the same stack with a layer of HfO₂, less this stack's. The learned potential is poor for open 4f shells, so it melted Y in place of Tb, and only the DFT relaxation tells the two apart. There Tb is trivalent, with its 4f electrons held in the core, so their levels are left out of the gap.", "check_against_measurements": "This method missed its check: for six elements, differences between mean shifts were 0.32 V off, where 0.25 was allowed and predicting no change gives 0.44. That supports a large change's direction, and not its size. The other quantities are unchecked. No measured shift was compared for Tb. Measured with Ti alone, in other stacks: about +0.25 V for 1 nm of its oxide (Maeng et al., Applied Physics Letters 96, 082905, 2010).", "limits": "There is no silicon channel, gate metal or fixed charge, and the layer was put at the interface by hand. The potentials have no explicit long-range electrostatics. PET-MAD's energies favour large dipoles more than r²SCAN's do, so it probably exaggerates differences between layers. The slab's free faces can set its gap. The melt's height is fixed by an assumed volume for each oxide, which the added thickness mostly repeats.", "note": "This is one small glass. Its step scatters from glass to glass by 0.6 to 1.2 V, depending on the layer, so only the mean of many is a prediction. A state's shares are as our DFT code divides it among the atoms, and another division would give other shares.", "caution": "Some of these results are doubtful; see the notes after them.", "zero_of_the_shifts": "The blank only adds HfO₂ to HfO₂, which should shift nothing, yet its vacuum step lies 0.26 ± 0.05 V from that of the stack with no layer, for an unknown cause. So the zero of these shifts is unsure by about that much, and those from the blank were mostly more negative than the measured ones. This layer's mean shift is negative from the blank and positive from the stack with no layer, so the calculation doesn't show which way it moves a threshold.", "threshold_shift_of_all_cells_V": {"mean": -0.127, "standard_error": 0.06, "cells": 128, "mean_from_the_stack_with_no_layer": 0.138}, "r2SCAN": {"vacuum_step_hafnia_less_silica_eV": -1.766, "slab_gap_eV": 3.369, "highest_filled_state_shares": {"Si": 0.0, "O": 0.95, "Hf": 0.01, "Tb": 0.01, "Ti": 0.03}, "lowest_empty_state_shares": {"Si": 0.01, "O": 0.19, "Hf": 0.01, "Tb": 0.0, "Ti": 0.78}, "threshold_shift_V": 0.293, "largest_force_left_eV_per_angstrom": 0.092, "dopants": {"Tb": {"effective_coordination_number": 4.36, "oxygen_bond_angstrom": 2.239, "share_of_its_oxygens_on_Si": 0.3, "share_of_its_oxygens_on_Hf": 0.4}, "Ti": {"effective_coordination_number": 4.33, "oxygen_bond_angstrom": 1.867, "share_of_its_oxygens_on_Si": 0.45, "share_of_its_oxygens_on_Hf": 0.27}}, "Si_O_Si_bridges": 42, "oxygens_on_one_Si": 12, "O_O_bonds": 0}, "structure_from_the_learned_potentials": {"cell_angstrom": [10.5, 10.5, 29.0], "elements": "Si Si O O O O O Si O O Si O O O Si O O O Si O O Si Si O O O O Si O O O O Si O Si O Si O Si O O O O O Si O Si Si Si O O Si Si O O O O O O Si O O O O O Si O Si Si O Si O O O O Hf O Hf Hf Hf O O O O O O Hf Hf Hf O O O Hf Hf Hf O O O O O Hf O O O O Hf Hf O O Hf O Hf O O O Hf Hf O O O Hf Hf O O Hf O Hf Hf O Hf O Hf O O O O O O O O O O O O Tb O O Tb Ti Ti Ti O O O Ti O O O Ti O O O O Ti O O O", "tags": "00011101010000001100100100011011000111101101111110000000010110110001011022212212211211211212211211212222111122221212121212111122212211111111222211111111111111111111111", "positions_angstrom": [[7.484, 8.54, 6.202], [7.099, 0.85, 6.191], [1.597, 6.34, 5.86], [5.255, 0.113, 12.078], [3.958, 3.504, 14.528], [8.46, 9.652, 11.63], [4.735, 9.194, 8.869], [1.751, 8.815, 11.568], [6.748, 2.186, 5.324], [0.023, 0.734, 11.037], [2.865, 2.581, 6.327], [6.34, 3.605, 7.435], [8.898, 7.745, 6.249], [1.711, 3.65, 5.89], [1.023, 4.974, 6.501], [5.766, 0.5, 7.09], [2.751, 5.029, 12.569], [9.295, 8.242, 13.87], [5.43, 6.338, 5.966], [4.28, 2.982, 5.687], [5.981, 2.524, 11.2], [6.027, 9.98, 8.341], [9.657, 0.68, 8.021], [9.799, 3.099, 11.376], [5.428, 6.012, 7.581], [2.886, 7.628, 7.817], [1.308, 4.886, 8.103], [4.415, 2.095, 15.157], [1.673, 6.18, 10.299], [9.919, 5.189, 6.31], [6.438, 0.366, 9.66], [8.2, 5.025, 12.266], [6.574, 5.019, 8.218], [10.076, 2.051, 8.815], [5.82, 3.424, 5.894], [1.689, 2.682, 10.201], [8.102, 8.88, 13.035], [7.013, 7.716, 12.606], [1.685, 6.029, 11.921], [6.456, 7.503, 5.536], [3.965, 1.289, 10.067], [9.787, 5.193, 9.993], [7.07, 8.876, 7.75], [1.995, 7.508, 12.5], [5.46, 4.037, 10.82], [6.498, 4.744, 9.782], [9.586, 4.703, 11.534], [5.424, 1.04, 10.753], [9.724, 9.873, 10.675], [3.097, 2.569, 7.926], [2.08, 8.963, 5.73], [1.762, 10.338, 6.561], [2.645, 7.499, 6.212], [8.332, 1.097, 7.21], [2.472, 10.2, 8.005], [7.482, 9.965, 5.39], [10.321, 6.966, 8.26], [2.704, 8.826, 10.272], [4.007, 6.961, 5.523], [0.549, 5.834, 9.192], [1.96, 10.082, 12.535], [2.395, 1.121, 5.806], [9.364, 10.003, 9.1], [4.027, 3.881, 10.068], [0.201, 0.15, 6.89], [9.241, 6.435, 7.139], [7.943, 5.784, 7.83], [0.162, 2.183, 10.346], [3.154, 8.936, 8.738], [0.247, 8.668, 10.969], [3.164, 2.606, 9.538], [5.884, 4.93, 5.238], [5.688, 4.138, 21.746], [5.69, 7.639, 21.739], [8.216, 0.645, 21.94], [0.35, 7.538, 19.589], [8.213, 7.643, 21.937], [4.432, 0.638, 23.323], [5.523, 0.761, 19.566], [9.681, 4.141, 23.335], [2.962, 7.636, 21.93], [0.243, 5.444, 12.395], [4.635, 5.552, 18.997], [0.441, 0.652, 21.742], [2.12, 4.132, 18.156], [1.732, 5.944, 20.072], [4.433, 4.137, 23.328], [8.285, 2.274, 18.355], [5.437, 7.281, 15.883], [5.721, 2.391, 23.703], [3.658, 0.816, 14.427], [0.437, 4.139, 21.752], [9.682, 7.642, 23.324], [8.444, 5.804, 18.218], [0.566, 4.127, 19.504], [3.282, 2.384, 23.758], [1.142, 9.365, 20.078], [9.394, 9.538, 16.628], [0.473, 9.393, 23.686], [9.027, 1.719, 16.552], [1.85, 9.389, 22.219], [0.439, 7.638, 21.741], [2.966, 0.642, 21.932], [3.283, 9.387, 23.744], [8.946, 7.907, 18.943], [0.349, 0.709, 19.706], [5.837, 4.136, 19.633], [9.798, 4.125, 17.706], [8.532, 5.897, 23.756], [9.685, 0.643, 23.326], [5.692, 0.649, 21.744], [1.846, 2.389, 22.232], [9.73, 2.546, 19.71], [5.721, 9.39, 23.69], [1.174, 0.868, 17.898], [7.098, 5.891, 22.228], [2.931, 2.068, 18.238], [8.213, 4.142, 21.949], [1.74, 2.416, 13.18], [3.283, 5.892, 23.754], [5.496, 7.507, 19.552], [7.1, 9.393, 22.227], [1.716, 2.33, 20.088], [8.95, 6.509, 16.51], [7.957, 9.41, 18.061], [6.959, 2.332, 20.098], [4.43, 7.636, 23.318], [1.845, 5.886, 22.231], [8.534, 9.392, 23.755], [2.857, 6.185, 18.127], [0.472, 5.894, 23.702], [7.097, 2.393, 22.234], [3.781, 0.352, 18.892], [9.765, 5.693, 19.712], [6.511, 9.351, 19.906], [4.168, 2.164, 16.721], [6.936, 5.963, 20.036], [1.105, 7.218, 17.751], [9.032, 0.247, 19.071], [5.077, 8.877, 14.81], [8.534, 2.391, 23.762], [5.721, 5.89, 23.695], [0.473, 2.388, 23.705], [2.962, 4.138, 21.946], [10.42, 7.791, 15.651], [7.207, 4.07, 18.118], [3.706, 7.85, 18.987], [8.293, 1.696, 14.469], [2.298, 3.952, 13.958], [10.455, 3.705, 15.905], [5.392, 10.41, 13.884], [7.319, 10.099, 13.867], [1.349, 9.896, 15.47], [4.498, 2.685, 19.431], [0.198, 0.51, 16.266], [3.773, 6.488, 16.38], [5.951, 1.62, 14.734], [5.463, 5.038, 12.083], [1.575, 0.722, 13.88], [6.45, 7.751, 17.646], [9.202, 3.624, 14.693], [6.788, 0.711, 17.966], [1.12, 2.247, 15.793], [6.785, 5.952, 12.949], [1.181, 4.885, 15.141], [10.224, 0.757, 14.227], [6.339, 6.012, 14.704]]}, "structure_after_r2SCAN": {"cell_angstrom": [10.5, 10.5, 29.0], "elements": "Si Si O O O O O Si O O Si O O O Si O O O Si O O Si Si O O O O Si O O O O Si O Si O Si O Si O O O O O Si O Si Si Si O O Si Si O O O O O O Si O O O O O Si O Si Si O Si O O O O Hf O Hf Hf Hf O O O O O O Hf Hf Hf O O O Hf Hf Hf O O O O O Hf O O O O Hf Hf O O Hf O Hf O O O Hf Hf O O O Hf Hf O O Hf O Hf Hf O Hf O Hf O O O O O O O O O O O O Tb O O Tb Ti Ti Ti O O O Ti O O O Ti O O O O Ti O O O", "tags": "00011101010000001100100100011011000111101101111110000000010110110001011022212212211211211212211211212222111122221212121212111122212211111111222211111111111111111111111", "positions_angstrom": [[7.484, 8.54, 6.202], [7.099, 0.85, 6.191], [1.597, 6.34, 5.86], [5.336, 0.046, 12.032], [4.201, 3.406, 14.392], [8.535, 9.657, 11.649], [4.735, 9.194, 8.869], [1.8, 8.784, 11.567], [6.748, 2.186, 5.324], [0.113, 0.706, 11.004], [2.865, 2.581, 6.327], [6.34, 3.605, 7.435], [8.898, 7.745, 6.249], [1.711, 3.65, 5.89], [1.023, 4.974, 6.501], [5.766, 0.5, 7.09], [2.857, 5.026, 12.461], [9.34, 8.017, 13.752], [5.43, 6.338, 5.966], [4.28, 2.982, 5.687], [6.013, 2.499, 11.19], [6.027, 9.98, 8.341], [9.657, 0.68, 8.021], [9.862, 3.055, 11.375], [5.428, 6.012, 7.581], [2.886, 7.628, 7.817], [1.308, 4.886, 8.103], [4.617, 2.006, 15.072], [1.685, 6.186, 10.279], [9.919, 5.189, 6.31], [6.472, 0.366, 9.64], [8.27, 4.932, 12.293], [6.574, 5.019, 8.218], [10.076, 2.051, 8.815], [5.82, 3.424, 5.894], [1.726, 2.691, 10.187], [8.163, 8.747, 12.969], [7.051, 7.652, 12.443], [1.735, 6.005, 11.889], [6.456, 7.503, 5.536], [3.987, 1.273, 10.069], [9.813, 5.182, 10.013], [7.07, 8.876, 7.75], [1.998, 7.474, 12.52], [5.501, 4.008, 10.8], [6.54, 4.734, 9.78], [9.653, 4.653, 11.543], [5.454, 1.021, 10.738], [9.784, 9.859, 10.665], [3.097, 2.569, 7.926], [2.08, 8.963, 5.73], [1.762, 10.338, 6.561], [2.645, 7.499, 6.212], [8.332, 1.097, 7.21], [2.472, 10.2, 8.005], [7.482, 9.965, 5.39], [10.321, 6.966, 8.26], [2.736, 8.758, 10.268], [4.007, 6.961, 5.523], [0.551, 5.833, 9.186], [2.113, 10.062, 12.474], [2.395, 1.121, 5.806], [9.385, 9.997, 9.102], [4.074, 3.867, 10.04], [0.201, 0.15, 6.89], [9.241, 6.435, 7.139], [7.943, 5.784, 7.83], [0.214, 2.159, 10.323], [3.154, 8.936, 8.738], [0.294, 8.648, 10.972], [3.199, 2.595, 9.529], [5.884, 4.93, 5.238], [5.89, 3.708, 21.577], [5.892, 7.208, 21.57], [8.417, 0.215, 21.771], [0.529, 7.125, 19.431], [8.414, 7.213, 21.768], [4.633, 0.208, 23.154], [5.726, 0.331, 19.399], [9.883, 3.711, 23.166], [3.163, 7.205, 21.761], [0.322, 5.385, 12.405], [4.877, 5.129, 18.713], [0.642, 0.221, 21.573], [2.302, 3.736, 18.003], [1.932, 5.528, 19.91], [4.634, 3.706, 23.16], [8.475, 1.83, 18.222], [5.453, 7.142, 15.773], [5.923, 1.96, 23.534], [3.799, 0.731, 14.408], [0.639, 3.708, 21.583], [9.883, 7.211, 23.155], [8.662, 5.367, 18.064], [0.765, 3.716, 19.358], [3.484, 1.954, 23.589], [1.353, 8.944, 19.91], [9.605, 9.122, 16.491], [0.675, 8.963, 23.517], [9.191, 1.342, 16.402], [2.051, 8.959, 22.05], [0.641, 7.207, 21.572], [3.167, 0.211, 21.764], [3.484, 8.956, 23.575], [9.121, 7.484, 18.809], [0.552, 0.282, 19.537], [6.018, 3.71, 19.442], [10.026, 3.749, 17.568], [8.733, 5.466, 23.588], [9.886, 0.212, 23.157], [5.894, 0.218, 21.575], [2.047, 1.958, 22.063], [9.942, 2.126, 19.547], [5.922, 8.959, 23.522], [1.369, 0.488, 17.735], [7.299, 5.461, 22.059], [3.144, 1.673, 18.094], [8.414, 3.712, 21.78], [1.905, 2.372, 13.102], [3.484, 5.461, 23.585], [5.708, 7.086, 19.388], [7.302, 8.963, 22.058], [1.932, 1.901, 19.919], [9.141, 6.148, 16.385], [8.155, 8.981, 17.901], [7.156, 1.907, 19.93], [4.632, 7.206, 23.149], [2.047, 5.456, 22.062], [8.736, 8.962, 23.586], [3.038, 5.78, 17.965], [0.673, 5.463, 23.534], [7.299, 1.962, 22.065], [4.041, -0.062, 18.563], [9.961, 5.277, 19.579], [6.716, 8.935, 19.768], [4.408, 2.11, 16.639], [7.128, 5.525, 19.864], [1.287, 6.818, 17.607], [9.233, -0.176, 18.921], [5.064, 8.716, 14.675], [8.735, 1.961, 23.593], [5.923, 5.46, 23.526], [0.675, 1.958, 23.536], [3.163, 3.707, 21.777], [10.6, 7.394, 15.421], [7.426, 3.632, 17.963], [3.896, 7.4, 18.906], [8.448, 1.491, 14.346], [2.544, 3.886, 13.828], [10.741, 3.382, 15.804], [5.472, 10.262, 13.823], [7.395, 9.896, 13.892], [1.501, 9.563, 15.294], [4.671, 2.24, 19.363], [0.352, 0.092, 16.125], [3.848, 6.217, 16.197], [6.117, 1.468, 14.638], [5.496, 5.0, 12.068], [1.723, 0.687, 13.842], [6.574, 7.485, 17.476], [9.487, 3.364, 14.605], [6.99, 0.285, 17.812], [1.342, 1.877, 15.654], [6.849, 5.904, 12.873], [1.418, 4.653, 15.097], [10.388, 0.508, 14.111], [6.448, 5.937, 14.628]]}, "notes_on_the_results": {"known_limit": "Where our DFT code holds a lanthanide's 4f shell in the core, it uses pslibrary's PAW files with an added f projector. That projector was set by agreement with VASP, so a repeat in VASP isn't wholly independent. "}, "run_times": ["melt and quench of 2 cells with the learned potential PET-MAD, 64 runs (167 atoms): 2,082 to 5,155 s each on 4 vCPUs (AMD EPYC, Intel Xeon).", "r²SCAN relaxation in our DFT code, 128 runs (167 atoms): 120 to 1,335 s each on 16 vCPUs (AMD EPYC, Intel Xeon).", "HSE06 single point in our DFT code, 4 runs (167 atoms): 457 to 1,070 s each on 16 vCPUs (AMD EPYC, Intel Xeon)."]}